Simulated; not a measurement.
{"formula": "Ni3Pt", "space_group": "Pm-3m", "property": "dilute substitutional solute", "of": {"solute": "Mg"}, "method": {"name": "r²SCAN supercell, relaxed in a fixed cell and corrected for its strain", "program": "dft", "known_error": "In pure non-magnetic metals, plain r²SCAN missed 22 measured heats of solution by 0.13 eV on average and up to 0.5, 32 changes of volume by 0.6 Å³ and up to 3.8, with transition metals' the worst, and 18 bindings with a vacancy by 0.07 eV and up to 0.2, and all three heats at saturation were 0.3 to 0.7 eV too high; no compound was checked; no magnet was checked in this functional."}, "notes": ["One atom of Mg took the place of one of Ni or Pt in a ferromagnetic supercell of 64 atoms that repeats every 10.2 Å, and the atoms were relaxed in the fixed cell. Each of two unlike sites was calculated.", "No site between the atoms was calculated. Each relaxation kept its starting symmetry, so a lower form with less would have been missed. Zero-point motion and the entropy of vibrations are left out.", "The values leave out spin–orbit coupling.", "The remaining notes are on the crystal's structure and ground state.", "r²SCAN can give a metal moments that are too large, or that the real one lacks, and can choose the wrong order."], "values": {"replaces": "Ni", "heat_of_solution_from_its_element_eV": -0.76, "chemical_potential_of_the_replaced_atom_for_that_heat_from_its_element_eV": -0.05, "heat_of_solution_at_saturation_eV": 0.76, "change_of_volume_Å3_per_solute_atom": 4.6}, "structure": {"cell": {"a": 3.623}, "sites": [["Ni", "3c", 0, 0.5, 0.5], ["Pt", "1a", 0, 0, 0]], "relaxed_in": "r²SCAN", "starting_structure": "a calculated one from the Materials Project"}, "ground_state": {"method": "r²SCAN", "program": "dft", "energy_above_hull_meV_per_atom": 0, "magnetic_order": "ferromagnetic"}, "notes_on_the_results": {"notes": ["Its heat of solution on Ni is −0.76 eV, counted from hcp Mg (space group P6_3/mmc), so dissolving it gives off heat. That is for the growth of the host that favours the solute most, with a chemical potential, counted from the element at 0 K, of −0.05 eV for Ni, in equilibrium with solid NiPt from the Materials Project. It would be −0.26 eV on Pt, in the growth that favours each. So those differences aren't site preferences. In a growth in which the host is poorest in Ni, the Mg prefers the site of Ni to that of Pt by 0.64 eV. In a growth in which the host is poorest in Pt, the Mg prefers the site of Ni to that of Pt by 0.45 eV. At saturation the heat on Ni is 0.76 eV, with chemical potentials, counted from the elements at 0 K, of −1.47 eV for Mg and 0.00 eV for Ni, in equilibrium with elemental Ni and solid MgPt (structure by analogy). That heat depends on how stable solid MgPt really is, for which only a predicted structure was used. The higher that is, the less dissolves.", "Relaxing moves the nearest atoms: 8 Ni by 0.05 Å outwards on average; 4 Pt by 0.04 Å outwards on average. By the cell's stress and the host's bulk modulus, each atom of Mg would swell the crystal by 4.6 Å³, or 39% of a mean atom's volume. For the fixed cell's strain, 0.01 eV has been taken off its energy there. The Mg has next to no moment. It changes the crystal's net moment by −1.68 μB."]}, "run_times": {"this_property": ["Choice of a supercell: 4 s on 16 vCPUs (AMD EPYC).", "r²SCAN single point, 3 runs (4 atoms, 3,456 k-points, spin-polarised): 12 to 16 s each on 4 vCPUs (AMD EPYC), summing to 44 s.", "r²SCAN single point, 2 runs (64 atoms, 6×6×6 k-mesh, spin-polarised): 2.8 to 5.4 min each on 16 vCPUs (AMD EPYC).", "r²SCAN relaxation in a fixed cell, 4 runs (64 atoms, 3×3×3 k-mesh, spin-polarised): from 60 s (4 steps) to 88 s (5 steps) on 16 vCPUs (AMD EPYC), summing to 5.0 min.", "Together these used 3.6 vCPU-hours.", "Its runs, timed or not, include those on the perfect crystal, but not any shared ones behind its elements' energies and its competing phases."]}}